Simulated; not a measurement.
{"formula": "Sc4RuIr", "space_group": "P4/mmm", "property": "magnetic ground state among collinear orders", "method": {"name": "r²SCAN", "program": "dft", "known_error": "On metals with no moment on V to Ni or in an f shell in our tests, it told rightly whether a magnet has a net moment or is an antiferromagnet in 4 of 7, gave moments to 7 of 18 that have no magnetic order, and made weak magnets' moments several times too large. Its competing phases and elements may have used any of our builds. Put on one zero, their energies agreed within 0.13 meV per atom in nine of ten, but about one magnetic run in fifty ended in another state."}, "notes": ["The moments are spins alone, and a site's is that within a sphere whose radius is about 0.4 of its atom's shortest bond.", "The values with spin–orbit coupling rest on a further run, with no atom moved and the spins started along c. All the others leave it out.", "This is the lowest state found from six collinear starts."], "caution": "Some of these results are doubtful; see the notes after them.", "structure": {"cell": {"a": 3.191, "c": 11.944}, "sites": [["Sc", "2g", 0, 0, 0.366], ["Sc", "2h", 0.5, 0.5, 0.1283], ["Ru", "1a", 0, 0, 0], ["Ir", "1d", 0.5, 0.5, 0.5]], "relaxed_in": "r²SCAN", "starting_structure": "a calculated one from the Alexandria database"}, "values": {"magnetic_order": "ferromagnetic", "kind_of_order_is_decided_in_this_method": false, "net_moment_μB_per_formula_unit": 0.14, "magnetisation_T": 0.013, "site_moments_μB": {"Ir": 0.11}, "spin_polarisation_at_fermi_level_percent": -12, "with_spin_orbit": {"net_spin_moment_μB_per_formula_unit": 0.16}, "without_it_on_the_same_k_points": {"net_spin_moment_μB_per_formula_unit": 0.1}}, "ground_state": {"method": "r²SCAN", "program": "dft", "energy_above_hull_meV_per_atom": 80}, "notes_on_the_results": {"notes": ["Its moments are too faint for the states to be ranked, so the kind of order isn't decided.", "The polarisation is averaged over about 0.1 eV, and is negative since it favours the minority spin.", "DFT often gives a metal weak moments that the real one lacks, so this one's may not be real."]}}